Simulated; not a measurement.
{"formula": "ZnPt3O6", "space_group": "Cmmm", "property": "point defect", "of": {"defect": "O vacancy", "site": ["O", "8p", 0.211, 0.3722, 0]}, "method": {"name": "r²SCAN supercell at one k-point, searched from several starting structures in PBEsol, corrected for its size, and set against HSE06's band edges", "program": "VASP 6.6.1, with our DFT code for the band edges and the permittivity, and pydefect 0.10.1 for the correction", "known_error": "Seven anion vacancies' levels were 0.6 eV from measured ones on average; formation energies were 0.5 eV off for Schottky and Frenkel pairs, nearly all in halides, and a like calculation of neutral oxygen vacancies was 0.8 eV off."}, "notes": ["This method has missed carriers that trap themselves on low-spin Co in its oxides, so it may miss one on Pt here, and a level near a band edge may in truth be deeper.", "The remaining notes are on the crystal's structure and ground state.", "The gap of an oxide of Zn, Cd, In or tetravalent Sn in r²SCAN is often half the real one."], "caution": "Some of these results are doubtful; see the notes after them.", "values": {"host_band_gap_eV": 1.23, "stable_charges": [0, -1], "further_charges_may_be_stable": true, "transition_levels": [{"charges": "0/-1", "above_valence_band_eV": 0.5, "below_conduction_band_eV": 0.72}], "formation_energy_with_fermi_level_at_valence_band_top_eV": {"0": 1.38, "-1": 1.89}, "formation_energy_with_fermi_level_in_mid_gap_eV": 1.27, "growth_for_these_energies": {"chemical_potentials_from_elements_at_0_K_eV": {"O": -1.05}, "in_equilibrium_with": ["elemental Pt", "solid ZnO from the Materials Project"]}, "unpaired_electrons": {"0": 0, "-1": 1}, "capture_of_a_carrier": {"charge_before": 0, "captures": "electron", "zero_phonon_line_eV": 0.72, "relaxation_energy_eV": 0.18, "mean_phonon_energy_meV": 44, "huang_rhys_factor": 4.1, "classical_barrier_to_nonradiative_capture_eV": 0.42, "emission_peak_if_radiative_eV": 0.55, "emission_width_at_300_K_eV": 0.25}}, "structure": {"cell": {"a": 7.112, "b": 9.937, "c": 3.173}, "sites": [["Zn", "2a", 0, 0, 0], ["Pt", "2b", 0.5, 0, 0], ["Pt", "4f", 0.25, 0.25, 0.5], ["O", "4j", 0, 0.1493, 0.5], ["O", "8p", 0.211, 0.3722, 0]], "relaxed_in": "r²SCAN", "starting_structure": "a calculated one from the Materials Project"}, "ground_state": {"method": "r²SCAN", "program": "our DFT code", "energy_above_hull_meV_per_atom": 0, "magnetic_order": "none"}, "notes_on_the_results": {"notes": ["Charges from +2 to −4 were calculated, in a supercell of 80 atoms whose images lie 9.5 Å apart. There, at one mean-value k-point, away from Γ, VASP relaxed 20 defect structures with PBEsol, and then, with r²SCAN, the best at each charge that the defect held. A relaxation stops, often at its first step in the second functional, once it is predicted to gain under 4 meV more in the first or 8 meV in the second, and that gain is counted. One that runs out of steps may have up to 50 meV left. The size correction (after Kumagai and Oba) uses a static permittivity of 13.4 to 19.5 by axis. Of two sites it is on the one that is lowest at a charge of 0, by 0.64 eV in PBEsol. Its other charges were started only there, and on another site its levels may differ.", "Aligned by the mean electrostatic potential, HSE06's valence-band top lies 0.41 eV below r²SCAN's, and its conduction-band bottom 0.31 eV above r²SCAN's, whose gap is 0.50 eV with the supercell's settings. These values leave out spin–orbit coupling, which narrows the ground state's gap by 0.07 eV. Unless it is said below, a deep level stays put while those edges move, so its depth changes by that edge's shift.", "It isn't clear whether one of its orbitals shifts with a band edge from r²SCAN to HSE06, which leaves its level (−1/−2) unsettled.", "At a charge of 0, its 3 nearest Pt (at first 1.97 to 2.02 Å away) move by 0.1 to 0.3 Å inwards. At a charge of −1, with one unpaired electron and 55% of the atoms' spin on two Pt, its 3 nearest Pt (at first 1.97 to 2.02 Å away) move about 0.2 Å inwards. At a charge of −2, its 3 nearest Pt (at first 1.97 to 2.02 Å away) move about 0.2 Å inwards.", "By these energies the crystal can't form from O₂ at 1000 K and 1 bar (−1.10 eV for O), so the growth that needs the least of that gas is taken, whether or not it is the best.", "At a charge of 0 the defect can capture an electron from the conduction-band bottom, which frees 0.72 eV. The atoms then move, by 1.5 amu^½ Å in mass-weighted distance, and give 0.18 eV to phonons, so the emission peaks at 0.55 eV. Of that relaxation, 0.04 eV is the correction for the cell's size, mostly for the ions' polarisation beyond it. The motion and its forces are only those within the cell. By the forces that set off that motion, the phonons' mean energy is 44 meV, and so the Huang–Rhys factor is 4.1. That makes the band 0.21 eV wide at half its height in the cold, and 0.25 eV at 300 K. The two states' parabolas cross 0.42 eV up, which is the classical barrier to capture without light. Any error in HSE06's gap passes into these energies. Stiff modes rule the phonons' mean energy, so the Huang–Rhys factor is a lower bound. In our tests in GaN, this method's emission peaks were 0.15 to 0.9 eV too low.", "The energy at a charge of −2 turns on whether one of its orbitals shifts with a band edge from r²SCAN to HSE06, so neither that nor its levels are settled. Whether a charge more negative than −1 is stable isn't known, since that turns on an energy that this method can't give.", "These numbers aren't settled, and are only for information. With the Fermi level at the valence-band top, the formation energy came out at 2.95 eV at a charge of −2 and 4.55 eV at −3. Counted from the valence-band top, the runs put the level (−1/−2) at 1.06 eV."]}, "run_times": {"this_property": ["Our DFT code, r²SCAN single point (10 atoms, 105 k-points): 8 s on 4 vCPUs (AMD EPYC).", "Our DFT code, HSE06 single point with band energies (10 atoms, 150 k-points, bands at 4 k-points): 80 s on 16 vCPUs (AMD EPYC).", "Our DFT code, r²SCAN single point with band energies (10 atoms, 150 k-points, bands at 4 k-points): 10 s on 4 vCPUs (AMD EPYC).", "Our DFT code, r²SCAN DFPT Γ-point phonons, permittivity and Born charges with their ground state (10 atoms, 336 k-points, 1,344-point k-mesh for the density and further k-points of its own for the field's response): 2.2 min on 16 vCPUs (AMD EPYC).", "pydefect, finite-size charge corrections, 21 runs: 2 to 4 s each on 4 vCPUs, summing to 55 s.", "Its runs, timed or not, include those on the perfect crystal, and any on an element, but not those behind its hull of competing phases."]}}